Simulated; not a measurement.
{"formula": "Te2SeO7", "space_group": "Pmn2_1", "property": "infrared spectrum", "method": {"name": "r²SCAN+rVV10, from the harmonic vibrations at Γ and the Born charges, with the response to a field in r²SCAN", "program": "dft", "known_error": "In our tests of r²SCAN on 200 measured infrared and Raman lines of 41 crystals, half of the frequencies were within 1.6% and nine in ten within 7%, soft ones worst, but no intensity was compared with a measurement."}, "notes": ["By symmetry, the optical modes are 13A2, seen in Raman spectra alone; and 16A1 + 12B1 + 16B2, seen in both Raman and infrared spectra.", "Only a few kinds of bond are examined in naming a mode's motion, so it may also stretch others.", "The lines are at their harmonic, transverse frequencies. Stability away from Γ wasn't calculated. Intensities are areas, averaged over directions and for a mole of the formula as it's written. A relative one has the largest as 100, and is null where symmetry forbids the line. Brackets give the direction of the field that is absorbed. Only the main shares of the kinetic energy are given.", "The values leave out spin–orbit coupling.", "The remaining notes are on the crystal's structure and ground state.", "The gap in r²SCAN+rVV10 is typically 20 to 30% too narrow, by our tests."], "values": {"infrared_active_lines": 44, "strongest_line_cm-1": 624, "its_intensity_km_per_mol": 1825, "total_intensity_km_per_mol": 9242, "highest_polar_longitudinal_frequency_cm-1": 933, "lines": [{"frequency_cm-1": 50, "symmetry": "A2", "relative_intensity": null, "raman_active": true, "kinetic_energy": "Te 72%, O 26%"}, {"frequency_cm-1": 60, "symmetry": "B1 (∥ a)", "relative_intensity": 0, "raman_active": true, "kinetic_energy": "Te 81%"}, {"frequency_cm-1": 83, "symmetry": "A1 (∥ c)", "relative_intensity": 3, "raman_active": true, "kinetic_energy": "O 60%, Se 31%", "motion": "shifts SeO₄ groups"}, {"frequency_cm-1": 94, "symmetry": "B2 (∥ b)", "relative_intensity": 1, "raman_active": true, "kinetic_energy": "O 54%, Se 34%", "motion": "shifts SeO₄ groups"}, {"frequency_cm-1": 95, "symmetry": "A2", "relative_intensity": null, "raman_active": true, "kinetic_energy": "Te 66%, Se 17%, O 17%"}, {"frequency_cm-1": 112, "symmetry": "A1 (∥ c)", "relative_intensity": 6, "raman_active": true, "kinetic_energy": "O 58%, Se 24%, Te 18%"}, {"frequency_cm-1": 114, "symmetry": "B1 (∥ a)", "relative_intensity": 15, "raman_active": true, "kinetic_energy": "Te 37%, O 35%, Se 28%", "motion": "shifts SeO₄ groups"}, {"frequency_cm-1": 117, "symmetry": "B2 (∥ b)", "relative_intensity": 2, "raman_active": true, "kinetic_energy": "O 58%, Se 22%, Te 21%"}, {"frequency_cm-1": 128, "symmetry": "A2", "relative_intensity": null, "raman_active": true, "kinetic_energy": "Te 46%, O 30%, Se 23%"}, {"frequency_cm-1": 134, "symmetry": "A2", "relative_intensity": null, "raman_active": true, "kinetic_energy": "O 83%", "motion": "turns SeO₄ groups"}, {"frequency_cm-1": 145, "symmetry": "A1 (∥ c)", "relative_intensity": 0, "raman_active": true, "kinetic_energy": "O 56%, Te 33%"}, {"frequency_cm-1": 156, "symmetry": "A1 (∥ c)", "relative_intensity": 6, "raman_active": true, "kinetic_energy": "O 72%, Te 22%"}, {"frequency_cm-1": 164, "symmetry": "B2 (∥ b)", "relative_intensity": 12, "raman_active": true, "kinetic_energy": "O 52%, Se 25%, Te 24%"}, {"frequency_cm-1": 166, "symmetry": "B1 (∥ a)", "relative_intensity": 0, "raman_active": true, "kinetic_energy": "O 87%", "motion": "turns SeO₄ groups"}, {"frequency_cm-1": 182, "symmetry": "A1 (∥ c)", "relative_intensity": 0, "raman_active": true, "kinetic_energy": "Te 46%, O 42%"}, {"frequency_cm-1": 189, "symmetry": "B2 (∥ b)", "relative_intensity": 0, "raman_active": true, "kinetic_energy": "Te 60%, O 37%"}, {"frequency_cm-1": 196, "symmetry": "A2", "relative_intensity": null, "raman_active": true, "kinetic_energy": "O 85%", "motion": "turns SeO₄ groups"}, {"frequency_cm-1": 200, "symmetry": "B1 (∥ a)", "relative_intensity": 3, "raman_active": true, "kinetic_energy": "Te 71%, O 28%"}, {"frequency_cm-1": 205, "symmetry": "B2 (∥ b)", "relative_intensity": 0, "raman_active": true, "kinetic_energy": "Te 63%, O 32%"}, {"frequency_cm-1": 208, "symmetry": "A2", "relative_intensity": null, "raman_active": true, "kinetic_energy": "Te 49%, O 44%"}, {"frequency_cm-1": 213, "symmetry": "B1 (∥ a)", "relative_intensity": 3, "raman_active": true, "kinetic_energy": "O 87%", "motion": "turns SeO₄ groups"}, {"frequency_cm-1": 227, "symmetry": "A2", "relative_intensity": null, "raman_active": true, "kinetic_energy": "O 76%, Te 20%"}, {"frequency_cm-1": 241, "symmetry": "A1 (∥ c)", "relative_intensity": 6, "raman_active": true, "kinetic_energy": "Te 71%, O 24%"}, {"frequency_cm-1": 257, "symmetry": "B2 (∥ b)", "relative_intensity": 5, "raman_active": true, "kinetic_energy": "O 72%, Te 27%"}, {"frequency_cm-1": 268, "symmetry": "B1 (∥ a)", "relative_intensity": 11, "raman_active": true, "kinetic_energy": "O 86%"}, {"frequency_cm-1": 294, "symmetry": "B2 (∥ b)", "relative_intensity": 5, "raman_active": true, "kinetic_energy": "O 93%"}, {"frequency_cm-1": 295, "symmetry": "A1 (∥ c)", "relative_intensity": 25, "raman_active": true, "kinetic_energy": "O 87%"}, {"frequency_cm-1": 315, "symmetry": "A1 (∥ c)", "relative_intensity": 1, "raman_active": true, "kinetic_energy": "O 97%", "motion": "bends SeO₄ groups"}, {"frequency_cm-1": 325, "symmetry": "B2 (∥ b)", "relative_intensity": 0, "raman_active": true, "kinetic_energy": "O 96%", "motion": "bends SeO₄ groups"}, {"frequency_cm-1": 349, "symmetry": "B1 (∥ a)", "relative_intensity": 6, "raman_active": true, "kinetic_energy": "O 96%", "motion": "bends SeO₄ groups"}, {"frequency_cm-1": 359, "symmetry": "A1 (∥ c)", "relative_intensity": 3, "raman_active": true, "kinetic_energy": "O 67%, Se 30%", "motion": "bends SeO₄ groups"}, {"frequency_cm-1": 366, "symmetry": "B2 (∥ b)", "relative_intensity": 1, "raman_active": true, "kinetic_energy": "O 72%, Se 26%", "motion": "bends SeO₄ groups"}, {"frequency_cm-1": 371, "symmetry": "A2", "relative_intensity": null, "raman_active": true, "kinetic_energy": "O 100%", "motion": "bends SeO₄ groups"}, {"frequency_cm-1": 402, "symmetry": "A2", "relative_intensity": null, "raman_active": true, "kinetic_energy": "O 86%"}, {"frequency_cm-1": 409, "symmetry": "A1 (∥ c)", "relative_intensity": 2, "raman_active": true, "kinetic_energy": "O 87%"}, {"frequency_cm-1": 409, "symmetry": "B2 (∥ b)", "relative_intensity": 38, "raman_active": true, "kinetic_energy": "O 85%"}, {"frequency_cm-1": 421, "symmetry": "B1 (∥ a)", "relative_intensity": 11, "raman_active": true, "kinetic_energy": "O 79%, Se 19%", "motion": "bends SeO₄ groups"}, {"frequency_cm-1": 435, "symmetry": "A1 (∥ c)", "relative_intensity": 2, "raman_active": true, "kinetic_energy": "O 89%", "motion": "bends SeO₄ groups"}, {"frequency_cm-1": 437, "symmetry": "A2", "relative_intensity": null, "raman_active": true, "kinetic_energy": "O 86%", "motion": "bends SeO₄ groups"}, {"frequency_cm-1": 461, "symmetry": "B2 (∥ b)", "relative_intensity": 4, "raman_active": true, "kinetic_energy": "O 83%"}, {"frequency_cm-1": 466, "symmetry": "B1 (∥ a)", "relative_intensity": 0, "raman_active": true, "kinetic_energy": "O 93%"}, {"frequency_cm-1": 474, "symmetry": "A1 (∥ c)", "relative_intensity": 1, "raman_active": true, "kinetic_energy": "O 82%, Te 15%"}, {"frequency_cm-1": 497, "symmetry": "B2 (∥ b)", "relative_intensity": 12, "raman_active": true, "kinetic_energy": "O 90%"}, {"frequency_cm-1": 613, "symmetry": "B1 (∥ a)", "relative_intensity": 77, "raman_active": true, "kinetic_energy": "O 95%", "motion": "stretches Te–O"}, {"frequency_cm-1": 624, "symmetry": "A1 (∥ c)", "relative_intensity": 100, "raman_active": true, "kinetic_energy": "O 94%", "motion": "stretches Te–O"}, {"frequency_cm-1": 625, "symmetry": "A2", "relative_intensity": null, "raman_active": true, "kinetic_energy": "O 95%", "motion": "stretches Te–O"}, {"frequency_cm-1": 732, "symmetry": "B2 (∥ b)", "relative_intensity": 65, "raman_active": true, "kinetic_energy": "O 94%", "motion": "stretches Te–O"}, {"frequency_cm-1": 733, "symmetry": "A2", "relative_intensity": null, "raman_active": true, "kinetic_energy": "O 93%", "motion": "stretches Te–O"}, {"frequency_cm-1": 753, "symmetry": "B1 (∥ a)", "relative_intensity": 3, "raman_active": true, "kinetic_energy": "O 88%", "motion": "stretches Te–O"}, {"frequency_cm-1": 783, "symmetry": "B2 (∥ b)", "relative_intensity": 0, "raman_active": true, "kinetic_energy": "O 81%, Se 19%", "motion": "stretches Se–O antisymmetrically"}, {"frequency_cm-1": 789, "symmetry": "A1 (∥ c)", "relative_intensity": 31, "raman_active": true, "kinetic_energy": "O 84%, Se 16%", "motion": "stretches Se–O antisymmetrically"}, {"frequency_cm-1": 815, "symmetry": "A1 (∥ c)", "relative_intensity": 3, "raman_active": true, "kinetic_energy": "O 92%", "motion": "stretches Se–O"}, {"frequency_cm-1": 820, "symmetry": "B1 (∥ a)", "relative_intensity": 20, "raman_active": true, "kinetic_energy": "O 88%", "motion": "stretches Te–O"}, {"frequency_cm-1": 828, "symmetry": "B2 (∥ b)", "relative_intensity": 0, "raman_active": true, "kinetic_energy": "O 98%", "motion": "stretches Se–O symmetrically"}, {"frequency_cm-1": 838, "symmetry": "A2", "relative_intensity": null, "raman_active": true, "kinetic_energy": "O 80%, Se 19%", "motion": "stretches Se–O antisymmetrically"}, {"frequency_cm-1": 881, "symmetry": "A1 (∥ c)", "relative_intensity": 2, "raman_active": true, "kinetic_energy": "O 82%, Se 17%", "motion": "stretches Se–O antisymmetrically"}, {"frequency_cm-1": 906, "symmetry": "B2 (∥ b)", "relative_intensity": 18, "raman_active": true, "kinetic_energy": "O 79%, Se 20%", "motion": "stretches Se–O antisymmetrically"}]}, "structure": {"cell": {"a": 8.577, "b": 7.371, "c": 4.768}, "sites": [["Te", "4b", 0.2062, 0.1709, 0], ["Se", "2a", 0, 0.4595, 0.4315], ["O", "2a", 0, 0.103, 0.1293], ["O", "2a", 0, 0.3027, 0.6792], ["O", "2a", 0, 0.6649, 0.5561], ["O", "4b", 0.1588, 0.431, 0.2363], ["O", "4b", 0.2147, 0.9165, 0.8469]], "relaxed_in": "r²SCAN+rVV10", "starting_structure": "a calculated one from the Open Quantum Materials Database"}, "ground_state": {"method": "r²SCAN+rVV10", "program": "dft", "energy_above_hull_meV_per_atom": 37, "magnetic_order": "none"}, "notes_on_the_results": {"notes": ["The Born charges, as means over directions and each element's atoms, are 5.01 for Te, 3.95 for Se and −2.00 for O. A line's dipole needn't follow from the mean Born charges, since their principal values run from 3.71 to 6.10 for Te and from −4.64 to −0.72 for O."]}, "run_times": {"this_property": ["r²SCAN+rVV10 finite-difference Γ-point phonons with their ground state (20 atoms, 45 k-points): 2.5 min on 16 vCPUs (AMD EPYC).", "r²SCAN DFPT permittivity and Born charges with their ground state (20 atoms, 45 k-points, further k-points of its own for the field's response): 19 s on 16 vCPUs (AMD EPYC).", "Together these used 45 vCPU-minutes."]}}